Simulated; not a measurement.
{"material": "K on CdS(0001)", "family": "semiconductors under one contact", "design": {"semiconductor": "CdS", "face": "(0001)", "contact": "K"}, "name": "K on CdS(0001)", "semiconductor": "CdS", "semiconductor_face": "(0001)", "contact": "K", "contact_structure": "bcc", "contact_space_group": "Im-3m", "spin": "none, so any magnetic order is left out", "terminating_element": null, "segregated_element": null, "method": "Periodic cells of alternating semiconductor and contact, each with two interfaces and its own orientation of the contact, which takes the strain. The learned potential PET-MAD chose each cell's endings and arrangement. Our DFT code then relaxed all but the semiconductor's middle in r²SCAN (PAW, 480 eV). A barrier joins r²SCAN's Fermi level to the bulk's HSE06 band edges through the electrostatic potential in that middle, with spin–orbit coupling in the valence edge. It is the named face's, and the interface energy is the mean of that face's and the opposite one's. The interface energy is against the bulk semiconductor and the strained contact, whose strain energy is the learned potential's, at the chemical potentials given, and against the pure element for any added atoms. A relaxation has settled once its forces are under 0.12 eV/Å and the next step promises under 0.03 eV, or once they are under 0.35 eV/Å and two steps have gained under 0.03 eV.", "check_against_measurements": {"summary": "The calculated electron barriers were compared with 84 published values, for cleanly laid metals and a few silicides on 16 semiconductors, and their difference between two semiconductors under one contact was 0.42 eV off (root mean square), or 0.38 eV without two partly finished cases. Diamond, SiC, GaN and ZnO were then set aside, as their barriers had been 0.6 to 1.2 eV off in separate checks of changing the contact, and on the other eleven it was 0.30 eV off, against 0.58 eV for predicting none, with barriers that were 0.16 eV too low on average, and nearly 0.4 eV on ZnS, ZnTe and CdTe. The difference between two contacts on one III–V crystal was worse than predicting none, and so was that between two nitrides or other such compounds on Si or Ge. On Ge, counting a later comparison, six of the seven contacts that were calculated under 0.35 eV measure 0.49 to 0.60. The ordered alloys, InAs, GaSb, AlSb, AlP, BP, BAs, BeTe, CdSe, the polar faces of CdS, compound contacts on any of these but Si and Ge, hole barriers, interface energies and the effect of changing the face are unchecked.", "properties": {"electron barrier": {"bar": "missed, with an error in a change of 0.42 eV, against a bar of 0.40 and 1.50 for predicting no change, once two partly finished cases are counted", "least_change_taken_as_resolved": "0.45 eV"}}, "failed": {"a barrier's change between two contacts on one III–V crystal": "an error in a change of 0.22 eV, against a bar of 0.40 and 0.17 for predicting no change", "a barrier's change between two nitrides or other such compounds on Si or Ge": "an error in a change of 0.36 eV, against a bar of 0.40 and 0.26 for predicting no change"}}, "notes": ["on this polar face the barrier is rough, as the potential's slope in the semiconductor's middle is followed in a straight line to the face", "every interface is clean and at 0 K; the search lets the outer 3 to 4 Å of each crystal mix, which for a reactive metal can take up most or all of the contact, as that may be only 11 Å thick", "the search is short and can miss the lowest arrangement, and the barriers have no image lowering or band bending", "the k-mesh is shifted to leave out the zone's centre, so states at a band's very edge aren't sampled; a negative barrier means that the Fermi level lies in the band, and its size is rough", "VASP supplied the band edges' small steps from the k-mesh to the true extrema, and the spin–orbit shift", "the search could add or remove outer atoms, so the element that meets the contact needn't be the one that usually ends this face"], "caution": "Some of these results are doubtful; see the notes after them.", "electron_barrier_eV": -0.13, "hole_barrier_eV": 2.3, "hse06_band_gap_eV": 2.16, "interface_energy_J_per_m2": -2.07, "values_are": "means over the cells", "cells_without_a_result": 0, "barrier_standard_error_eV": 0.14, "barrier_standard_error_is": "from the 0.14 eV by which such a contact's cells usually scatter", "chemical_potentials_against_the_elements_eV": {"Cd": -0.81, "S": -0.81, "K": 0.0}, "cells": [{"contact_face": "(110)", "contact_strains_percent": [-4.4, -6.3], "area_angstrom2": 90.4, "formula": "Cd42K20S51", "electron_barrier_eV": -0.13, "hole_barrier_eV": 2.3, "interface_energy_J_per_m2": -2.07, "rough_electron_barrier_at_the_opposite_face_eV": -0.28, "depth_of_the_deepest_atom_whose_bonding_differs_from_the_bulks_angstrom": 4.1, "k_mesh": [4, 4, 1], "largest_force_eV_per_angstrom": 0.098, "relaxation_settled": true, "thickest_mixed_layer_angstrom": 3.7, "contact_atoms": 20, "contact_atoms_over_3.6_angstrom_from_the_semiconductors": 0, "structure_from_the_learned_potential": {"lattice_angstrom": [[-8.341, 0.0, 0.0], [2.085, -10.835, 0.0], [1.154, -4.919, 34.984]], "species": ["S", "S", "K", "K", "K", "K", "S", "S", "S", "S", "S", "S", "Cd", "Cd", "Cd", "Cd", "Cd", "Cd", "S", "S", "S", "S", "S", "S", "Cd", "Cd", "Cd", "Cd", "Cd", "Cd", "S", "S", "S", "S", "S", "S", "Cd", "Cd", "Cd", "Cd", "Cd", "Cd", "S", "S", "S", "S", "S", "S", "Cd", "Cd", "Cd", "Cd", "Cd", "Cd", "S", "S", "S", "S", "S", "S", "Cd", "Cd", "Cd", "Cd", "Cd", "Cd", "S", "S", "S", "S", "S", "S", "Cd", "Cd", "Cd", "Cd", "Cd", "Cd", "Cd", "Cd", "S", "S", "S", "S", "S", "S", "Cd", "Cd", "Cd", "Cd", "K", "S", "S", "S", "K", "K", "K", "K", "K", "S", "S", "S", "S", "K", "K", "K", "K", "K", "K", "K", "K", "K", "K"], "cartesian_positions_angstrom": [[-5.021, -7.779, -16.651], [-5.945, -3.102, -16.962], [-6.07, -5.989, -14.325], [-4.263, -9.519, -14.215], [0.208, -2.474, -14.541], [-4.309, -2.48, -14.288], [-0.021, -4.822, -12.502], [-2.085, -8.415, -12.383], [-2.065, -1.193, -12.48], [-4.168, -4.813, -12.301], [-6.28, -1.199, -12.353], [-6.274, -8.398, -12.27], [-0.029, -7.17, -11.371], [-2.047, -3.582, -11.422], [-2.062, -10.849, -11.405], [2.057, -10.839, -11.35], [-4.163, -7.224, -11.297], [-6.311, -3.624, -11.367], [-0.015, -7.203, -8.883], [-2.083, -3.598, -8.923], [-4.171, -0.003, -8.91], [-0.012, 0.0, -8.866], [-6.272, -3.612, -8.885], [-4.167, -7.219, -8.825], [-6.278, -8.419, -8.023], [-6.258, -1.199, -8.026], [-2.096, -1.208, -8.018], [-4.166, -4.79, -8.027], [-0.021, -4.8, -8.013], [-2.076, -8.44, -8.018], [-6.256, -8.427, -5.5], [0.0, -4.816, -5.5], [-2.085, -8.427, -5.5], [-4.17, -4.816, -5.5], [-6.256, -1.204, -5.5], [-2.085, -1.204, -5.5], [-4.17, -7.223, -4.666], [-6.256, -3.612, -4.666], [0.0, -7.223, -4.666], [-2.085, -3.612, -4.666], [-2.085, -10.835, -4.666], [0.0, 0.0, -4.666], [-4.17, -7.223, -2.112], [-6.256, -3.612, -2.112], [0.0, -7.223, -2.112], [-2.085, -3.612, -2.112], [-2.085, -10.835, -2.112], [0.0, 0.0, -2.112], [-6.256, -8.427, -1.277], [0.0, -4.816, -1.277], [-2.085, -8.427, -1.277], [-4.17, -4.816, -1.277], [-6.256, -1.204, -1.277], [-2.085, -1.204, -1.277], [-6.256, -8.427, 1.277], [0.0, -4.816, 1.277], [-2.085, -8.427, 1.277], [-4.17, -4.816, 1.277], [-6.256, -1.204, 1.277], [-2.085, -1.204, 1.277], [-4.17, -7.223, 2.112], [-6.256, -3.612, 2.112], [0.0, -7.223, 2.112], [-2.085, -3.612, 2.112], [-2.085, -10.835, 2.112], [0.0, 0.0, 2.112], [-4.17, -7.223, 4.666], [-6.256, -3.612, 4.666], [0.0, -7.223, 4.666], [-2.085, -3.612, 4.666], [-2.085, -10.835, 4.666], [0.0, 0.0, 4.666], [-6.256, -8.427, 5.5], [0.0, -4.816, 5.5], [-2.085, -8.427, 5.5], [-4.17, -4.816, 5.5], [-6.256, -1.204, 5.5], [-2.085, -1.204, 5.5], [-0.054, -0.171, 7.832], [-2.117, -10.726, 7.839], [-6.046, -8.558, 7.977], [0.046, -5.177, 8.0], [-6.224, -1.31, 8.14], [-2.189, -1.311, 8.14], [-4.176, -4.536, 8.296], [-2.122, -8.295, 8.269], [-4.304, -6.934, 8.88], [-1.806, -3.784, 9.073], [0.223, -7.512, 8.94], [-6.582, -3.698, 9.142], [-4.436, -10.088, 10.787], [-0.124, -3.058, 10.902], [-5.258, -7.146, 11.317], [1.19, -8.148, 11.304], [-2.038, -0.471, 11.659], [-1.971, -7.474, 11.947], [-7.233, -5.288, 12.768], [-2.259, -3.593, 13.433], [-6.589, -1.795, 13.11], [-2.508, -10.218, 13.278], [-5.121, -4.003, 14.553], [-0.724, -0.956, 14.901], [-1.174, -6.116, 14.725], [-4.234, -6.952, 14.533], [-4.197, -10.387, 15.831], [0.503, -3.585, 16.145], [0.173, -8.962, 14.37], [-3.699, -1.531, 15.792], [-6.508, -10.812, 17.746], [-0.817, -3.636, 20.638], [-1.757, -7.507, 17.277], [-1.243, -11.065, 20.532], [-4.745, -4.816, 17.381]]}, "structure_relaxed_in_r2scan": {"lattice_angstrom": [[-8.341, 0.0, 0.0], [2.085, -10.835, 0.0], [1.211, -4.928, 35.302]], "species": ["S", "S", "K", "K", "K", "K", "S", "S", "S", "S", "S", "S", "Cd", "Cd", "Cd", "Cd", "Cd", "Cd", "S", "S", "S", "S", "S", "S", "Cd", "Cd", "Cd", "Cd", "Cd", "Cd", "S", "S", "S", "S", "S", "S", "Cd", "Cd", "Cd", "Cd", "Cd", "Cd", "S", "S", "S", "S", "S", "S", "Cd", "Cd", "Cd", "Cd", "Cd", "Cd", "S", "S", "S", "S", "S", "S", "Cd", "Cd", "Cd", "Cd", "Cd", "Cd", "S", "S", "S", "S", "S", "S", "Cd", "Cd", "Cd", "Cd", "Cd", "Cd", "Cd", "Cd", "S", "S", "S", "S", "S", "S", "Cd", "Cd", "Cd", "Cd", "K", "S", "S", "S", "K", "K", "K", "K", "K", "S", "S", "S", "S", "K", "K", "K", "K", "K", "K", "K", "K", "K", "K"], "cartesian_positions_angstrom": [[-5.858, -8.279, -16.602], [-5.97, -3.354, -16.882], [-6.081, -5.917, -14.561], [-4.199, -9.509, -14.338], [0.216, -2.501, -14.651], [-4.23, -2.433, -14.434], [0.006, -4.807, -12.458], [-2.032, -8.402, -12.374], [-2.029, -1.164, -12.483], [-4.157, -4.785, -12.306], [-6.246, -1.177, -12.379], [-6.213, -8.376, -12.266], [0.03, -7.174, -11.403], [-2.034, -3.546, -11.458], [-2.025, -10.833, -11.454], [2.09, -10.813, -11.401], [-4.115, -7.203, -11.343], [-6.285, -3.594, -11.41], [0.006, -7.199, -8.87], [-2.071, -3.589, -8.914], [-4.154, 0.004, -8.909], [0.006, 0.009, -8.869], [-6.255, -3.598, -8.878], [-4.146, -7.209, -8.826], [-6.252, -8.412, -8.053], [-6.24, -1.186, -8.052], [-2.08, -1.194, -8.046], [-4.153, -4.782, -8.053], [-0.003, -4.792, -8.042], [-2.059, -8.434, -8.045], [-6.256, -8.427, -5.5], [0.0, -4.816, -5.5], [-2.085, -8.427, -5.5], [-4.17, -4.816, -5.5], [-6.256, -1.204, -5.5], [-2.085, -1.204, -5.5], [-4.17, -7.223, -4.666], [-6.256, -3.612, -4.666], [0.0, -7.223, -4.666], [-2.085, -3.612, -4.666], [-2.085, -10.835, -4.666], [0.0, 0.0, -4.666], [-4.17, -7.223, -2.112], [-6.256, -3.612, -2.112], [0.0, -7.223, -2.112], [-2.085, -3.612, -2.112], [-2.085, -10.835, -2.112], [0.0, 0.0, -2.112], [-6.256, -8.427, -1.277], [0.0, -4.816, -1.277], [-2.085, -8.427, -1.277], [-4.17, -4.816, -1.277], [-6.256, -1.204, -1.277], [-2.085, -1.204, -1.277], [-6.256, -8.427, 1.277], [0.0, -4.816, 1.277], [-2.085, -8.427, 1.277], [-4.17, -4.816, 1.277], [-6.256, -1.204, 1.277], [-2.085, -1.204, 1.277], [-4.17, -7.223, 2.112], [-6.256, -3.612, 2.112], [0.0, -7.223, 2.112], [-2.085, -3.612, 2.112], [-2.085, -10.835, 2.112], [0.0, 0.0, 2.112], [-4.17, -7.223, 4.666], [-6.256, -3.612, 4.666], [0.0, -7.223, 4.666], [-2.085, -3.612, 4.666], [-2.085, -10.835, 4.666], [0.0, 0.0, 4.666], [-6.256, -8.427, 5.5], [0.0, -4.816, 5.5], [-2.085, -8.427, 5.5], [-4.17, -4.816, 5.5], [-6.256, -1.204, 5.5], [-2.085, -1.204, 5.5], [-0.32, 0.202, 8.918], [-2.225, -10.786, 8.172], [-5.816, -8.373, 7.914], [-0.004, -5.197, 7.994], [-6.501, -1.106, 8.152], [-2.193, -1.231, 8.044], [-4.236, -4.369, 8.091], [-2.087, -8.32, 8.105], [-4.135, -6.744, 8.982], [-1.878, -3.715, 9.001], [0.294, -7.634, 8.842], [-6.661, -3.555, 8.987], [-4.474, -9.436, 11.264], [-0.182, -3.098, 10.84], [-4.158, -6.38, 11.39], [0.81, -9.201, 10.856], [-2.319, -0.917, 12.132], [-1.565, -7.738, 11.964], [-6.9, -5.474, 12.54], [-2.466, -4.243, 13.035], [-6.672, -1.833, 13.122], [-2.652, -10.212, 13.666], [-5.116, -4.08, 14.664], [-0.723, -1.008, 14.949], [-0.858, -6.286, 14.655], [-3.958, -7.084, 14.441], [-4.242, -10.718, 16.239], [0.31, -3.713, 16.013], [0.288, -9.098, 14.297], [-3.596, -1.716, 15.747], [-6.81, -10.946, 17.852], [-0.567, -3.567, 20.684], [-1.824, -7.56, 17.232], [-1.087, -10.985, 20.906], [-5.3, -5.13, 17.473]]}}], "notes_on_the_results": {"notes": ["in cell 1 the two interfaces together are rich in the semiconductor's anions, as the search could choose among a face's endings and add atoms; a real contact with fewer to draw on could have another barrier", "in cell 1 none of the contact's atoms is clear of the semiconductor's, so the Fermi level is the reacted layer's, which needn't be a metal", "the chemical potentials given are in the middle of the range that the two crystals allow; the search could add or remove atoms at those, as if from a reservoir, and the interface energy includes what that gained; had the two crystals been their only source, with pure elements left over, the same cells would give about −1.4 J/m², or less if those elements reacted in turn", "at electron barriers under 0.18 eV the Fermi level is inside r²SCAN's own conduction band, whose electrons may hold the barrier up", "in its cell the two crystals have mixed, so the interface isn't abrupt: the barrier there is that of the mixed layer found, and not of the contact's own crystal and face, and the interface energy includes the heat of that reaction, as far as this thin cell and short search let it go", "in cell 1 the thin contact has sheared, changed its structure or lost its order, as most atoms in its middle have left its crystal's sites, and the interface energy includes what that gained", "the calculated gap is 0.2 to 0.4 eV narrower than the measured one"]}, "run_times": ["structure search with the learned potential PET-MAD (113 atoms): 605 s on 16 vCPUs (AMD EPYC).", "r²SCAN relaxation in our DFT code (113 atoms): 448 s on 16 vCPUs (Intel Xeon).", "r²SCAN single point in our DFT code (113 atoms): 910 s on 16 vCPUs (Intel Xeon)."]}